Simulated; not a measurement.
{"title": "On LaF₃(0001), SiBr₄ hands one Br to one La atom, and leaves with one of the surface's halogen atoms", "sort": "barrier of a ligand exchange", "process": "A model of a step in thermal atomic layer etching. Materials and reagents are varied systematically, so this pair needn't be a known or workable etch.", "equation": "F* + SiBr₄ → Br* + SiFBr₃", "notation": "A star marks what is bound to the surface. Each gas is the one written molecule, though some would condense or form dimers, as those of Al and Ga do strongly.", "surface": "LaF₃(0001). The reacting atom is one of the top La atoms, chosen for its low coordination. It starts with 9 F as neighbours, of which no F is terminal. Only paths that hand the ligand to that atom were searched.", "series": [{"series": "On fluorides and fluorinated surfaces, SiBr₄ hands one Br to a metal atom, and leaves with one of the surface's halogen atoms", "what_changes": "the surface", "here": "LaF₃(0001)"}, {"series": "On LaF₃(0001), a reagent hands one Br to one La atom, and leaves with one of the surface's halogen atoms", "what_changes": "the reagent", "here": "SiBr₄"}, {"series": "On LaF₃(0001), SiL₄ hands one L to one La atom, and leaves with one of the surface's halogen atoms", "what_changes": "the ligand L", "here": "Br"}], "method": {"slab": "The slab was cut from the crystal, at r²SCAN+rVV10's lattice, as a stoichiometric and nonpolar one whose ending the learned potential PET-MAD chose. Both its sides were relaxed in r²SCAN+rVV10 before its lowest atoms were held. For this record DFT relaxed all but the 24 held atoms of the slab's 108 (La₂₇F₈₁), in a periodic cell of 12.39 by 12.39 Å at 60° (1.33 nm²) that is 27.5 Å high.", "dft": "Plane-wave PAW DFT, with a cutoff of 570 eV (around which the plane waves fade out), the Γ point alone, Gaussian smearing of 0.02 eV and a dipole correction. Each gas is one molecule in a box, at the same cutoff. Structures were converged on r²SCAN+rVV10's own forces, to 0.03 eV/Å unless a doubt says otherwise, by our optimiser, in which a learned potential only chooses the next point. Each energy is then a single point with a search for lower electronic states, magnetic ones included. The values in HSE06-D3(BJ), rev-vdW-DF2, RPBE and ωB97M-V are such single points on r²SCAN+rVV10's structures, and not those methods' own minima or saddles. RPBE has no dispersion term, so can put a state that dispersion binds, as it does a large adsorbed molecule, far too high.", "search": "Paths were searched with the potential PET-MAD (PET-MAD-S 1.6, learned from r²SCAN without spin), with D3(BJ) added. From 64 choices of reacting atoms it relaxed 225 poses with the bonds half made, tried to climb from 18 of them to saddles, and drove the bonds from 20 other starts, and found 24 paths, repeats included. The choices were of these sorts: Si goes to a bridging F of the same La atom; Si goes to a bridging F that isn't bonded to that La atom. 5 of the lowest paths were then tried in DFT. The record gives one that runs downhill from the gas if there is one, and otherwise the lowest, preferring those without side reactions. Each saddle has a negative curvature in DFT, and was followed down on both sides. A lower path, or another reaction altogether, may exist. Any barrier between the gas and the path's start wasn't searched for in DFT. Where a path's products lie above its saddle, it was ranked mostly by their energy in the potential. The chosen path began with the reagent's centre already on the anion, so DFT also sought the way there, by drawing that bond apart. The given path starts with the steps that it found. The potential also searched for deeper bound states, from about 30 starts in which the ligand had already passed. In r²SCAN+rVV10, none had a rise to the products over 0.1 eV above the path's largest.", "zero_point_terms": "They are harmonic, from the vibrations of 8 atoms at and around the reacting bonds, with all the others held.", "warnings": "The optimiser's points go through the program's interface for dynamics, which can warn of a trajectory's energy whenever the search jumps to an unrelated structure. A real change of electronic state at a given structure shows against its single point, and is then listed as a doubt."}, "known_errors": ["This sort missed our check against the temperatures at which chlorosilanes begin to exchange Cl for F on fluoride powders, which tests only an order. Over 14 cases, the path's highest point over the free reagent in r²SCAN+rVV10 put 16 of 22 like pairs (73%) in the measured order, where the mark was 75% and chance gives 50%. No other reagent or sort of surface was tested. Si(CH₃)₄, which doesn't react, lay above SiCl₄ on 5 of the 5 fluorides that have both values, where the mark was 5 of 6. No single step's measured barrier was found.", "A search with twice the effort and another seed led DFT to a highest saddle or a product over 0.1 eV lower in 8 of 28 repeated cases (by up to 1.19 eV), and to another sort of outcome in 3. On bare oxides alone, it found a lower one in 4 of 7. A finer k-mesh changed 14 cases' energies by 0.003 eV on average (0.4% of their mean size), and by at most 0.01.", "Molecules and crystals passed our check of the changes between like cases, against measured or tabulated enthalpies, which include the vibrations that these energies lack. r²SCAN+rVV10's mean errors, with their shares of the enthalpies' mean size, were 0.17 eV (5%) for 19 sublimations of halides, 0.10 eV (9%) for 13 gaseous dimers and adducts, 0.31 eV (33%) for 9 gas reactions that each exchange two to four F for Cl (half of it from InF₃ alone) and 0.33 eV (35%) for 4 reactions that form gaseous acetylacetonates. In the first two groups its values mostly lie above the enthalpies. On r²SCAN+rVV10's structures the four shares were 4, 8, 50 and 52% in HSE06-D3(BJ); 11, 10, 39 and 46% in rev-vdW-DF2; 43, 42, 41 and 53% in RPBE; 4, 5, 35 and 24% in ωB97M-V.", "Energies are electronic ones, extrapolated to no smearing, with no zero-point, thermal or entropy terms and no spin–orbit coupling. They hold for this slab and coverage, and the slab's size wasn't varied for this case."], "reacting_bonds": {"site_and_mechanism": "Si goes to a bridging F of the same La atom", "bonds_to_form": ["Br112–La27", "Si109–F98"], "bonds_to_break": ["Si109–Br112"], "bonds_free_to_break_or_stay": ["F98–La7", "F98–La27"]}, "outcome": "Two saddles were found on the path. The step's largest rise is from the path's end to the products apart.", "values": [{"quantity": "barrier", "definition": "The energy of saddle 2 less that of the path's start. It's the path's largest rise from a minimum to a later saddle.", "eV": {"r²SCAN+rVV10": 0.31, "HSE06-D3(BJ)": 0.26, "rev-vdW-DF2": 0.4, "RPBE": 0.65, "ωB97M-V": 0.27}, "agreement": "The slab's 4 methods with dispersion span 0.14 eV, or 45% of r²SCAN+rVV10's value.", "zero_point_term_to_add_eV": {"r²SCAN+rVV10": 0.01}}, {"quantity": "saddle's energy from the gas", "definition": "The energy of saddle 2 less that of the reactants apart. It's negative where the saddle lies below the gas's level.", "eV": {"r²SCAN+rVV10": -0.36, "HSE06-D3(BJ)": -0.6, "rev-vdW-DF2": -0.11, "RPBE": 0.99, "ωB97M-V": -0.43}, "agreement": "The slab's 4 methods with dispersion agree on the sign, and span 0.49 eV, or 136% of r²SCAN+rVV10's value. RPBE, without dispersion, has the opposite sign to r²SCAN+rVV10.", "zero_point_term_to_add_eV": {"r²SCAN+rVV10": 0.03}}, {"quantity": "reverse barrier", "definition": "The energy of saddle 2 less that of the path's end. It's the largest such rise on the way back from the path's end.", "eV": {"r²SCAN+rVV10": 1.09, "HSE06-D3(BJ)": 1.03, "rev-vdW-DF2": 1.02, "RPBE": 1.06, "ωB97M-V": 1.12}, "agreement": "The slab's 4 methods with dispersion span 0.10 eV, or 9% of r²SCAN+rVV10's value.", "zero_point_term_to_add_eV": {"r²SCAN+rVV10": -0.01}}, {"quantity": "largest rise", "definition": "Each method's own largest rise from one state to a later one, between the reactants and the products, among the states that it calculated. In r²SCAN+rVV10 it's from the path's end to the products apart.", "eV": {"r²SCAN+rVV10": 0.67, "HSE06-D3(BJ)": 0.81, "rev-vdW-DF2": 0.51, "RPBE": 0.99, "ωB97M-V": 0.72}, "agreement": "The slab's 4 methods with dispersion span 0.30 eV, or 45% of r²SCAN+rVV10's value.", "zero_point_term_to_add_eV": {"r²SCAN+rVV10": -0.01}}, {"quantity": "adsorption energy", "definition": "The energy of the path's start less that of the reactants apart. It's negative where the gas binds, before it reacts. Only places near the reacting sites were searched.", "eV": {"r²SCAN+rVV10": -0.67, "HSE06-D3(BJ)": -0.86, "rev-vdW-DF2": -0.52, "RPBE": 0.34, "ωB97M-V": -0.71}, "agreement": "The slab's 4 methods with dispersion agree on the sign, and span 0.34 eV, or 51% of r²SCAN+rVV10's value. RPBE, without dispersion, has the opposite sign to r²SCAN+rVV10.", "zero_point_term_to_add_eV": {"r²SCAN+rVV10": 0.01}}, {"quantity": "reaction energy", "definition": "The energy of the products apart less that of the reactants apart. It's negative where the step releases energy. The surface after was relaxed from this path's end, and may not be in its lowest form.", "eV": {"r²SCAN+rVV10": -0.78, "HSE06-D3(BJ)": -0.83, "rev-vdW-DF2": -0.63, "RPBE": -0.41, "ωB97M-V": -0.83}, "agreement": "The slab's 4 methods with dispersion agree on the sign, and span 0.20 eV, or 26% of r²SCAN+rVV10's value. RPBE, without dispersion, has the same sign as r²SCAN+rVV10.", "zero_point_term_to_add_eV": {"r²SCAN+rVV10": 0.02}}, {"quantity": "reaction energy before anything leaves", "definition": "The energy of the path's end less that of the reactants apart.", "eV": {"r²SCAN+rVV10": -1.45, "HSE06-D3(BJ)": -1.63, "rev-vdW-DF2": -1.13, "RPBE": -0.06, "ωB97M-V": -1.55}, "agreement": "The slab's 4 methods with dispersion agree on the sign, and span 0.50 eV, or 34% of r²SCAN+rVV10's value. RPBE, without dispersion, has the same sign as r²SCAN+rVV10.", "zero_point_term_to_add_eV": {"r²SCAN+rVV10": 0.03}}, {"quantity": "desorption energy of what leaves", "definition": "The energy of the products apart less that of the path's end. It includes the surface's relaxation afterwards, and no barrier to it was searched for.", "eV": {"r²SCAN+rVV10": 0.67, "HSE06-D3(BJ)": 0.81, "rev-vdW-DF2": 0.51, "RPBE": -0.35, "ωB97M-V": 0.72}, "agreement": "The slab's 4 methods with dispersion agree on the sign, and span 0.30 eV, or 45% of r²SCAN+rVV10's value. RPBE, without dispersion, has the opposite sign to r²SCAN+rVV10.", "zero_point_term_to_add_eV": {"r²SCAN+rVV10": -0.01}}], "rate_constants": {"about": "log₁₀ of rates in s⁻¹ over one saddle at one site, by harmonic transition-state theory. Each takes its method's energies, and r²SCAN+rVV10's quantum vibrations of the atoms that the zero-point terms cover, with those under 50 cm⁻¹ raised to that. The spread is that of the methods with dispersion. It isn't the whole error, since tunnelling, other paths, anharmonic motion and the other atoms' entropy are left out. None is given where a barrier is too low for the theory, or from a molecule that the method binds by under 3kT. They haven't been checked against measurements, and aren't rates of growth or etching.", "tables": [{"of": "From the gas over saddle 2. It's for a free site and an ideal gas at 1 Torr, and holds while adsorbed molecules mostly desorb again. None is given where they would mostly fill the site.", "rates": [{"celsius": 150, "log10_per_second": {"r²SCAN+rVV10": 3.8, "HSE06-D3(BJ)": null, "rev-vdW-DF2": 1.0, "RPBE": -12.2, "ωB97M-V": null}}, {"celsius": 250, "log10_per_second": {"r²SCAN+rVV10": 3.2, "HSE06-D3(BJ)": null, "rev-vdW-DF2": 0.9, "RPBE": -9.8, "ωB97M-V": 4.0}}, {"celsius": 350, "log10_per_second": {"r²SCAN+rVV10": 2.9, "HSE06-D3(BJ)": null, "rev-vdW-DF2": 0.9, "RPBE": -8.1, "ωB97M-V": 3.5}}]}, {"of": "From the path's start over saddle 2. The molecule can desorb instead, so this doesn't rank gases by how readily they react. Another stretch of the step rises by more than this barrier, so the whole step can be slower.", "rates": [{"celsius": 150, "log10_per_second": {"r²SCAN+rVV10": 8.6, "HSE06-D3(BJ)": 9.2, "rev-vdW-DF2": 7.5, "RPBE": null, "ωB97M-V": 9.0}, "spread_in_decades": 1.7}, {"celsius": 250, "log10_per_second": {"r²SCAN+rVV10": 9.3, "HSE06-D3(BJ)": 9.8, "rev-vdW-DF2": 8.4, "RPBE": null, "ωB97M-V": 9.7}, "spread_in_decades": 1.4}, {"celsius": 350, "log10_per_second": {"r²SCAN+rVV10": 9.8, "HSE06-D3(BJ)": 10.3, "rev-vdW-DF2": 9.1, "RPBE": null, "ωB97M-V": 10.1}, "spread_in_decades": 1.2}]}, {"of": "Backwards from the path's end over saddle 2. The molecule can desorb instead, so this doesn't rank gases by how readily they react.", "rates": [{"celsius": 150, "log10_per_second": {"r²SCAN+rVV10": -0.5, "HSE06-D3(BJ)": 0.2, "rev-vdW-DF2": 0.3, "RPBE": null, "ωB97M-V": -0.9}, "spread_in_decades": 1.2}, {"celsius": 250, "log10_per_second": {"r²SCAN+rVV10": 1.9, "HSE06-D3(BJ)": 2.5, "rev-vdW-DF2": 2.6, "RPBE": null, "ωB97M-V": 1.6}, "spread_in_decades": 1.0}, {"celsius": 350, "log10_per_second": {"r²SCAN+rVV10": 3.6, "HSE06-D3(BJ)": 4.1, "rev-vdW-DF2": 4.2, "RPBE": null, "ωB97M-V": 3.4}, "spread_in_decades": 0.8}]}]}, "states": {"about": "All of these are r²SCAN+rVV10's, unless a key names another method. An atom's number is its place in the cell, and a bonded neighbour is any atom within about 1.3 times the sum of the covalent radii, which at a saddle can be a mere contact. Energies count from the surface before the step, with any arriving gas far away. An imaginary wavenumber is from DFT's curvature along a direction that the optimiser's model gave, so its size is a lower limit. A slab's gap and edges are those of the whole thin slab at its k-points, surface states and underside included, so they aren't the material's own. Where a molecule has no bound empty level, its LUMO is a state of its box. The dipole is the whole cell's, and is positive where its positive end is on top.", "in_order": [{"state": "the surface before the step", "is": "a minimum", "lengths_Å": {"F98–La7": 2.42, "F98–La27": 2.37}, "bonded_neighbours_Å": {"La7": "9 F at 2.37 to 2.97", "La27": "9 F at 2.37 to 2.97", "F98": "La27 2.37, La7 2.42"}, "bader_charges_e": {"La7": 2.39, "La27": 2.39, "F98": -0.79}, "gap_eV": {"r²SCAN+rVV10": 6.93, "HSE06-D3(BJ)": 9.03}, "band_edges_from_the_vacuum_eV": {"r²SCAN+rVV10": {"highest_filled": -8.97, "lowest_empty": -2.04}, "HSE06-D3(BJ)": {"highest_filled": -10.03, "lowest_empty": -1.0}}, "dipole_e_Å": 0.01}, {"state": "the arriving gas", "is": "a molecule of SiBr₄", "lengths_Å": {"Si109–Br112": 2.19}, "bonded_neighbours_Å": {"Si109": "Br112 2.19, Br111 2.19, Br110 2.19, Br113 2.19", "Br112": "Si109 2.19"}, "bader_charges_e": {"Si109": 2.72, "Br112": -0.68}, "homo_lumo_gap_eV": {"r²SCAN+rVV10": 5.37, "HSE06-D3(BJ)": 6.11}}, {"state": "the path's start", "is": "a minimum", "energy_eV": -0.67, "lengths_Å": {"Br112–La27": 4.18, "Si109–F98": 3.19, "Si109–Br112": 2.19, "F98–La7": 2.42, "F98–La27": 2.39}, "bonded_neighbours_Å": {"La7": "9 F at 2.38 to 2.92, Br110 3.52", "La27": "9 F at 2.39 to 2.98", "F98": "La27 2.39, La7 2.42", "Si109": "Br112 2.19, Br113 2.20, Br110 2.21, Br111 2.21", "Br112": "Si109 2.19"}, "bader_charges_e": {"La7": 2.38, "La27": 2.39, "F98": -0.81, "Si109": 2.71, "Br112": -0.66, "sum over the atoms from the gas": 0.06}, "gap_eV": {"r²SCAN+rVV10": 5.17, "HSE06-D3(BJ)": 5.97}, "dipole_e_Å": 0.12, "other_bonds_since_the_reactants": "La7–Br110 and La19–Br111 formed"}, {"state": "saddle 1", "is": "a saddle", "energy_eV": -0.49, "lengths_Å": {"Br112–La27": 3.4, "Si109–F98": 2.3, "Si109–Br112": 2.23, "F98–La7": 2.55, "F98–La27": 2.53}, "angles_deg": {"Si109–Br112–La27": 97, "F98–La27–Br112": 55, "Br112–Si109–F98": 78, "La7–F98–Si109": 123, "La27–F98–Si109": 126}, "imaginary_wavenumber_per_cm": 114, "bonded_neighbours_Å": {"La7": "9 F at 2.39 to 2.82, Br110 3.34", "La27": "9 F at 2.36 to 2.92, Br112 3.40", "F98": "La27 2.53, La7 2.55", "Si109": "Br111 2.22, Br110 2.23, Br112 2.23, Br113 2.24", "Br112": "Si109 2.23, La27 3.40"}, "bader_charges_e": {"La7": 2.38, "La27": 2.38, "F98": -0.82, "Si109": 2.7, "Br112": -0.65}, "gap_eV": {"r²SCAN+rVV10": 4.41, "HSE06-D3(BJ)": 5.22}, "dipole_e_Å": -0.09, "other_bonds_since_the_reactants": "La7–Br110, La14–F96, La15–F99 and La19–Br111 formed"}, {"state": "intermediate 1", "is": "a minimum", "energy_eV": -0.66, "lengths_Å": {"Br112–La27": 3.23, "Si109–F98": 1.78, "Si109–Br112": 2.31, "F98–La7": 2.69, "F98–La27": 2.78}, "other_bonds_since_the_reactants": "La3–F94, La7–Br110, La14–F96, La15–F99 and La19–Br111 formed"}, {"state": "saddle 2", "is": "a saddle", "energy_eV": -0.36, "lengths_Å": {"Br112–La27": 2.92, "Si109–F98": 1.62, "Si109–Br112": 3.18, "F98–La7": 2.65, "F98–La27": 3.18}, "angles_deg": {"Si109–Br112–La27": 95, "F98–La27–Br112": 58, "Br112–Si109–F98": 68, "La7–F98–Si109": 129, "La27–F98–Si109": 137}, "imaginary_wavenumber_per_cm": 37, "bonded_neighbours_Å": {"La7": "9 F at 2.37 to 2.65, Br110 3.64", "La27": "8 F at 2.39 to 2.87, Br112 2.92", "F98": "Si109 1.62, La7 2.65", "Si109": "F98 1.62, Br113 2.17, Br111 2.20, Br110 2.22", "Br112": "La27 2.92"}, "bader_charges_e": {"La7": 2.38, "La27": 2.33, "F98": -0.9, "Si109": 2.89, "Br112": -0.69}, "gap_eV": {"r²SCAN+rVV10": 3.8, "HSE06-D3(BJ)": 4.56}, "dipole_e_Å": -0.15, "other_bonds_since_the_reactants": "La3–F94, La7–Br110, La14–F96, La15–F99 and La19–Br111 formed"}, {"state": "the path's end", "is": "a minimum", "energy_eV": -1.45, "lengths_Å": {"Br112–La27": 3.04, "Si109–F98": 1.59, "Si109–Br112": 4.52, "F98–La7": 2.72, "F98–La27": 5.75}, "bonded_neighbours_Å": {"La7": "9 F at 2.37 to 2.81, Br112 3.28", "La27": "8 F at 2.40 to 3.00, Br112 3.04", "F98": "Si109 1.59, La7 2.72", "Si109": "F98 1.59, Br113 2.18, Br111 2.18, Br110 2.20", "Br112": "La27 3.04, La7 3.28, La19 3.32"}, "bader_charges_e": {"La7": 2.38, "La27": 2.35, "F98": -0.88, "Si109": 2.93, "Br112": -0.72}, "gap_eV": {"r²SCAN+rVV10": 5.08, "HSE06-D3(BJ)": 5.84}, "dipole_e_Å": 0.1, "other_bonds_since_the_reactants": "La5–Br110, La7–Br112 and La19–Br112 formed"}, {"state": "the surface after the step", "is": "a minimum", "lengths_Å": {"Br112–La27": 3.07}, "bonded_neighbours_Å": {"La7": "8 F at 2.37 to 2.84, Br112 3.23", "La27": "8 F at 2.42 to 2.83, Br112 3.07", "Br112": "La27 3.07, La7 3.23, La19 3.24"}, "bader_charges_e": {"La7": 2.37, "La27": 2.36, "Br112": -0.71}, "gap_eV": {"r²SCAN+rVV10": 5.4, "HSE06-D3(BJ)": 7.08}, "band_edges_from_the_vacuum_eV": {"r²SCAN+rVV10": {"highest_filled": -7.75, "lowest_empty": -2.34}, "HSE06-D3(BJ)": {"highest_filled": -8.29, "lowest_empty": -1.22}}, "dipole_e_Å": -0.17, "other_bonds_since_the_reactants": "La7–Br112 and La19–Br112 formed"}, {"state": "the leaving gas", "is": "a molecule of SiBr₃F", "lengths_Å": {"Si109–F98": 1.58}, "bonded_neighbours_Å": {"F98": "Si109 1.58", "Si109": "F98 1.58, Br113 2.18, Br110 2.18, Br111 2.18"}, "bader_charges_e": {"F98": -0.86, "Si109": 2.94}, "homo_lumo_gap_eV": {"r²SCAN+rVV10": 5.86, "HSE06-D3(BJ)": 6.57}}]}, "structures": {"about": "Positions in Å of the reacting groups and the atoms that hold them, with the vacuum along +z. The minima and saddles are r²SCAN+rVV10's. The slab is periodic in its plane, so two bonded atoms may be printed a cell apart.", "the path's start": "La5 8.38 -4.75 14.47; La7 6.12 -1.10 14.47; La19 8.37 2.38 14.48; La27 4.07 2.29 14.47; F98 5.68 0.98 15.64; Si109 6.40 0.78 18.75; Br110 6.97 -1.17 17.88; Br111 7.63 2.40 17.88; Br112 4.27 1.19 18.49; Br113 6.86 0.69 20.89", "saddle 1": "La5 8.44 -4.68 14.48; La7 6.03 -1.13 14.50; La19 8.37 2.34 14.47; La27 4.05 2.36 14.48; F98 5.66 0.98 15.86; Si109 5.88 1.07 18.15; Br110 6.38 -1.08 17.82; Br111 7.53 2.47 17.66; Br112 3.84 1.93 17.85; Br113 5.95 1.11 20.39", "saddle 2": "La5 8.45 -4.66 14.42; La7 6.02 -1.28 14.46; La19 8.36 2.35 14.50; La27 4.04 2.43 14.53; F98 5.56 0.40 16.45; Si109 6.18 0.40 17.95; Br110 7.13 -1.60 17.90; Br111 7.80 1.89 17.99; Br112 4.38 2.96 17.38; Br113 4.83 0.35 19.65", "the path's end": "La5 8.42 -4.71 14.44; La7 6.07 -1.18 14.50; La19 8.33 2.29 14.51; La27 3.99 2.45 14.46; F98 6.77 -1.88 17.03; Si109 7.63 -2.46 18.24; Br110 7.81 -4.64 17.96; Br111 9.52 -1.39 18.40; Br112 5.89 1.35 16.56; Br113 6.44 -2.10 20.03"}, "run_times": ["search for a molecule's low forms with the learned potential OrbMol-v2, 2 runs (5 atoms): 10 to 11 s each on 8 vCPUs (AMD EPYC, Intel Xeon).", "search for the step's paths with the learned potential PET-MAD and D3(BJ) (113 atoms): 4,645 s on 16 vCPUs (AMD EPYC).", "r²SCAN+rVV10 relaxation, with the learned potential PET-MAD choosing the steps, 12 runs (108 to 113 atoms): 36 to 337 s each on 16 vCPUs (AMD EPYC, Intel Xeon).", "r²SCAN+rVV10 single point, with a search for lower electronic states, 17 runs (108 to 113 atoms): 63 to 228 s each on 16 vCPUs (AMD EPYC, AMD EPYC 9755, Intel Xeon).", "r²SCAN+rVV10 relaxation of a molecule in the DFT code, with the learned potential PET-MAD choosing the steps, 3 runs (5 atoms): 20 to 26 s each on 8 vCPUs (AMD EPYC, Intel Xeon).", "r²SCAN+rVV10 single point of a molecule in the DFT code, with a search for lower electronic states, 5 runs (5 atoms): 25 to 108 s each on 8 vCPUs (AMD EPYC, Intel Xeon).", "r²SCAN+rVV10 search for saddles and their ends in the DFT code, with the learned potential PET-MAD choosing the steps, 2 runs (113 atoms): 667 to 1,284 s each on 16 vCPUs (Intel Xeon).", "rev-vdW-DF2 single point of a molecule in the DFT code, with a search for lower electronic states, 4 runs (5 atoms): 20 to 42 s each on 8 vCPUs (AMD EPYC, Intel Xeon).", "RPBE single point of a molecule in the DFT code, with a search for lower electronic states, 4 runs (5 atoms): 10 to 22 s each on 8 vCPUs (AMD EPYC, Intel Xeon).", "HSE06-D3(BJ) single point of a molecule in the DFT code, with a search for lower electronic states, 2 runs (5 atoms): 27 s each on 8 vCPUs (Intel Xeon).", "ωB97M-V single point of a molecule in the DFT code, with a search for lower electronic states, 2 runs (5 atoms): 99 to 106 s each on 8 vCPUs (Intel Xeon).", "rev-vdW-DF2 single point, with a search for lower electronic states, 3 runs (108 atoms): 46 to 128 s each on 16 vCPUs (AMD EPYC, Intel Xeon).", "RPBE single point, with a search for lower electronic states, 3 runs (108 atoms): 44 to 56 s each on 16 vCPUs (AMD EPYC).", "HSE06-D3(BJ) single point, with a search for lower electronic states (108 atoms): 15 s on one H200.", "ωB97M-V single point, with a search for lower electronic states, 2 runs (108 atoms): 28 to 36 s each on one H200.", "rev-vdW-DF2 single points on 5 structures in the DFT code, with a search for lower electronic states (113 atoms): 515 s on 16 vCPUs (Intel Xeon).", "RPBE single points on 5 structures in the DFT code, with a search for lower electronic states (113 atoms): 230 s on 16 vCPUs (AMD EPYC).", "HSE06-D3(BJ) single points on 5 structures in the DFT code, with a search for lower electronic states (113 atoms): 70 s on one H100.", "ωB97M-V single points on 5 structures in the DFT code, with a search for lower electronic states (113 atoms): 184 s on one H100.", "r²SCAN+rVV10 force constants by finite differences in the DFT code, 6 runs (108 to 113 atoms): 241 to 1,064 s each on 16 vCPUs (AMD EPYC, AMD EPYC 9755, Intel Xeon).", "r²SCAN+rVV10 force constants by finite differences in the DFT code, 2 runs (5 atoms): 205 to 298 s each on 8 vCPUs (Intel Xeon).", "search for bound states with the learned potential PET-MAD and D3(BJ) (113 atoms): 329 s on 16 vCPUs (AMD EPYC).", "HSE06-D3(BJ) single point, with a search for lower electronic states (108 atoms): 15 s on one H100.", "search for low forms with the learned potential PET-MAD and D3(BJ) (108 atoms): 1,801 s on 16 vCPUs (AMD EPYC).", "HSE06-D3(BJ) single point, with a search for lower electronic states (108 atoms): 348 s on 16 vCPUs (Intel Xeon).", "ωB97M-V single point, with a search for lower electronic states (108 atoms): 1,299 s on 16 vCPUs (AMD EPYC).", "r²SCAN+rVV10 relaxation of a molecule in the DFT code, with the learned potential OrbMol-v2 choosing the steps, 2 runs (5 atoms): 16 to 17 s each on 16 vCPUs (AMD EPYC).", "HSE06-D3(BJ) single point of a molecule in the DFT code, with a search for lower electronic states, 2 runs (5 atoms): 11 s each on one H200.", "ωB97M-V single point of a molecule in the DFT code, with a search for lower electronic states (5 atoms): 17 s on one H100.", "ωB97M-V single point of a molecule in the DFT code, with a search for lower electronic states (5 atoms): 17 s on one H200."]}